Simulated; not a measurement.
{"formula": "BiSbO4", "space_group": "C2/c", "property": "point defect", "of": {"defect": "interstitial H"}, "method": {"name": "DD-RSH-CAM supercell at one k-point, with the atoms held where r²SCAN left them after a search in PBEsol, and corrected for its size", "program": "VASP 6.6.1, with our DFT code for the band gap and the permittivities, and pydefect 0.10.1 for the correction", "known_error": "This sort of defect wasn't checked systematically, but donors' levels deeper than 0.1 eV were 0.4 eV from measured ones on average, and anion vacancies' 0.2 eV."}, "notes": ["Charges from +1 to −1 were calculated, in a supercell of 60 atoms whose images lie 9.5 Å apart. There, at one mean-value k-point, away from Γ, VASP relaxed twelve defect structures with PBEsol, and then, with r²SCAN, the best at each charge that the defect held. A relaxation stops, often at its first step in the second functional, once it is predicted to gain under 4 meV more in the first or 8 meV in the second, and that gain is counted. One that runs out of steps may have up to 50 meV left. The size correction (after Kumagai and Oba) uses a static permittivity of 15 to 25 by axis.", "VASP then ran DD-RSH-CAM on four of the defect's structures and on the perfect cell, with the atoms held. Those are the states that were stable in r²SCAN or might become so, and the hybrid hasn't tested any other charge. The valence-band top is the perfect cell's highest level, moved by r²SCAN's step from its k-point to the true top, and the gap of 5.1 eV is DD-RSH-CAM's by our DFT code. These values leave out spin–orbit coupling, which narrows the ground state's gap by 0.19 eV. DD-RSH-CAM's share of exact exchange falls from 100% at short range to 20% at long range, which is the inverse of the crystal's electronic permittivity, and is half way between at 0.3 Å.", "Only its likeliest places were calculated, so a lower one may have been missed. Only the nearest neighbours are listed, so longer bonds may be left out.", "In our tests on nine oxides of Zn, Cd or main-group metals, DD-RSH-CAM's gap was always wider than the measured one, by 0.7 eV on average. So this gap may be too wide, and levels may lie nearer one edge or both than is given.", "The remaining notes are on the crystal's structure and ground state.", "With spin–orbit coupling a gap in r²SCAN is usually too narrow, so it needn't be nearer the real one than the gap without."], "caution": "Some of these results are doubtful; see the notes after them.", "structure": {"cell": {"a": 12.056, "b": 4.917, "c": 5.507, "beta": 104.96}, "sites": [["Bi", "4e", 0, 0.2379, 0.25], ["Sb", "4c", 0.25, 0.25, 0], ["O", "8f", 0.0963, 0.0921, 0.9614], ["O", "8f", 0.1879, 0.4599, 0.6828]], "relaxed_in": "r²SCAN", "starting_structure": "a measured one from the Crystallography Open Database"}, "values": {"host_band_gap_eV": 5.06, "stable_charges": null, "transition_levels": [{"charges": "+1/-1", "above_valence_band_eV": null, "below_conduction_band_eV": null}]}, "ground_state": {"method": "r²SCAN", "program": "our DFT code", "energy_above_hull_meV_per_atom": 0, "magnetic_order": "none"}, "notes_on_the_results": {"notes": ["As the Fermi level rises through the gap, the defect's charge seems to go from +1 to −1. (+1/−1) isn't settled: at a charge of 0, the study in r²SCAN, with self-interaction taken out, traps its electron, and the hybrid binds it less than that study does, and by under 0.6 eV if at all, on a structure from that study. Whatever that state's energy, the charges +1 and −1 cross 4.81 eV above the valence-band top and 0.26 eV below the conduction-band bottom, so the donor level is at least that deep. The charge of −1 may not be stable at all, since the state at a charge of 0 may lie lower.", "Counting from the valence-band top, the study from r²SCAN's energies, in HSE06's gap of 4.3 eV, has (+1/0) at 3.92 eV; (0/−1) unsettled at 4.27 eV. That puts (+1/0) 0.38 eV below HSE06's conduction-band bottom. That study's energy at a charge of 0 isn't plain r²SCAN's, whose self-interaction tends to spread a carrier. The trapped electron's energy is taken from its orbital, as calculated in the same structure without that carrier. Not all of that study's levels are settled.", "At a charge of +1, it has 1 O at 1.02 Å. At a charge of −1, it has 2 O at 1.14 to 1.29 Å.", "At a charge of −1, DD-RSH-CAM leaves a force of 0.7 eV/Å, net of any in the perfect cell, on an atom, so that state might gain up to some tenths of an eV by relaxing. With self-interaction taken out, the study in r²SCAN traps an electron 0.38 eV from the conduction-band bottom, at a charge of 0. Methods can differ by half an eV or more on such a carrier, even on one structure.", "In r²SCAN the lowest state at a charge of −1 came from the proton's own structure, and lies 0.18 eV below the best from the other starting structures.", "These further numbers aren't settled. A state at a charge of 0 isn't counted, since a carrier is bound less than in r²SCAN with its self-interaction taken out. If it is counted, then by DD-RSH-CAM's own states, at +1, 0 and −1, the metastable (+1/0) lies 0.09 eV below the conduction-band bottom.", "The remaining notes are on the crystal's structure and ground state.", "Without spin–orbit coupling, a wide gap in r²SCAN of an oxide of Bi is typically within about 10% of the measured edge of absorption."]}, "run_times": {"this_property": ["Our DFT code, r²SCAN DFPT permittivity and Born charges with their ground state (12 atoms, 60 k-points, further k-points of its own for the field's response): 13 s on 16 vCPUs (AMD EPYC).", "Our DFT code, RPA@r²SCAN dielectric matrix at one q-point with its ground state (12 atoms, 6 k-points, 658 empty bands, 150 eV screening cutoff): 13 s on 16 vCPUs (AMD EPYC).", "Our DFT code, DD-RSH-CAM single point (12 atoms, 48 k-points): 46 s on 16 vCPUs (AMD EPYC).", "Our DFT code, DD-RSH-CAM's screened stand-in single point with band energies (12 atoms, 48 k-points, bands at 1 k-point): 59 s on 16 vCPUs (AMD EPYC).", "Our DFT code, r²SCAN single point (12 atoms, 60 k-points): 7 s on 4 vCPUs (AMD EPYC).", "Our DFT code, HSE06 single point with band energies (12 atoms, 48 k-points, bands at 1 k-point): 37 s on 16 vCPUs (AMD EPYC).", "Our DFT code, r²SCAN single point with band energies (12 atoms, 120 k-points, bands at 4 k-points): 11 s on 4 vCPUs (AMD EPYC).", "Our DFT code, r²SCAN DFPT Γ-point phonons, permittivity and Born charges with their ground state (12 atoms, 60 k-points, further k-points of its own for the field's response): 15 s on 16 vCPUs (AMD EPYC).", "pydefect, finite-size charge corrections, 23 runs: 2 to 3 s each on 4 vCPUs (AMD EPYC), summing to 54 s.", "Its runs, timed or not, include those on the perfect crystal, and the semilocal search for the defect's structures."]}}